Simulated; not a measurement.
{"formula": "CsLiHfS3", "space_group": "Cmcm", "property": "effective masses", "method": {"name": "r²SCAN without spin–orbit coupling or phonons, as the bare bands' conductivity masses, averaged over each edge's carriers at 300 K", "program": "The DFT code and BoltzTraP2 26.3.1", "known_error": "In our tests against HSE06 with spin–orbit coupling, r²SCAN's mean masses were 8% off for the electrons of 12 semiconductors and 13% off for the holes of nine, which were mostly too light."}, "notes": ["A carrier's mass is the harmonic mean over directions.", "The distance to the next band is the least at one k-point, among the states within 0.1 eV of the edge.", "Values are capped at 50 mₑ. A heavier mass is only rough, and the interpolation's noise can make it far too light.", "Coordinates of k are in the reciprocal axes of the conventional cell.", "The remaining notes are on the crystal's structure and ground state.", "The gap in r²SCAN is typically 20 to 30% too narrow, by our tests."], "values": {"electron_mass_mₑ": 0.58, "electron_masses_by_direction_mₑ": {"along c": 0.32, "along a": 0.49, "along b": "over 50"}, "electron_density_of_states_mass_mₑ": 1.7, "effective_density_of_conduction_states_at_300_K_per_cm3": 5.4e+19, "conduction_bottom_at": "zone-boundary point k = (0.5, 0.5, 0)", "distance_to_the_next_conduction_band_eV": 0.94, "hole_mass_mₑ": 0.64, "hole_masses_by_direction_mₑ": {"along a": 0.31, "along c": 0.73, "along b": 12}, "hole_density_of_states_mass_mₑ": 1.2, "effective_density_of_valence_states_at_300_K_per_cm3": 3.1e+19, "valence_top_at": "Γ", "distance_to_the_next_valence_band_eV": 0.02}, "structure": {"cell": {"a": 3.809, "b": 15.281, "c": 10.012}, "sites": [["Cs", "4c", 0, 0.2626, 0.25], ["Li", "4c", 0, 0.5424, 0.25], ["Hf", "4a", 0, 0, 0], ["S", "4c", 0, 0.9558, 0.25], ["S", "8f", 0, 0.3899, 0.542]], "relaxed_in": "r²SCAN", "starting_structure": "a calculated one, made by putting other elements into a structure from the Materials Project or the Crystallography Open Database and relaxing it with the learned potential PET-OMat"}, "ground_state": {"method": "r²SCAN", "program": "dft", "energy_above_hull_meV_per_atom": 14, "magnetic_order": "none"}, "notes_on_the_results": {"notes": ["Electrons, whose edge lies at the zone-boundary point k = (0.5, 0.5, 0): 0.32 mₑ along c, 0.49 along a and 1100 along b, with a harmonic mean of 0.58. Their density-of-states mass, with all bands and valleys, is 1.66 mₑ. At the edge's own wavevector, the next band lies 1.05 eV higher. Among the states within 0.1 eV of the edge, that vertical distance falls to about 0.94 eV."]}, "run_times": {"this_property": ["r²SCAN single point with band energies, 2 runs (12 atoms, 48 k-points): 11 s (bands at 1 k-point) and 19 s (bands at 48 k-points) on 4 vCPUs (Intel Xeon).", "r²SCAN single point with band energies, 5 runs (12 atoms, 48 k-points): from 10 s to 20 s (both of those: bands at 320 k-points) on 16 vCPUs, summing to 76 s.", "BoltzTraP2, band interpolation and Boltzmann transport (12 atoms, 6 bands, 746 irreducible k-points): 27 s on 4 vCPUs (AMD EPYC).", "Together these used 24 vCPU-minutes."]}}